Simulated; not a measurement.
{"property": "capture of carriers at a defect's level", "host": "monoclinic HfO₂", "formula": "HfO2", "space_group": "P2_1/c", "defect": "an interstitial O next to an interstitial O", "symbol": "O_i–O_i", "level": "(-2/-3)", "method": "Every value is calculated by DFT, and not measured, in our plane-wave PAW DFT code. Each is under its method's name: the screened hybrid HSE06; DD-r²SCAN, which is r²SCAN with a share of 1/ε∞ = 0.22 of unscreened exact exchange; the middle-range hybrid HISS; or plain r²SCAN, whose gap is too narrow. The cell has 144 sites, on r²SCAN's lattice, with one mean-value k-point and smooth cutoffs centred on 510 eV (HSE06 and HISS) and 540 eV (DD-r²SCAN and r²SCAN). Each charge's start came from a search of many sites, shapes and spins in r²SCAN and HSE06, on an earlier build. HSE06 relaxed those starts. To find two states that a downhill path joins, one charge's structure is then given the other charge and relaxed. Each method relaxed both states at those spins, and followed each along the line through the minima, with closed shells kept unpolarised. Lower electronic states were searched for at both minima's structures, and not at the other points. The points take a looser SCF tolerance than the default, which moved a test's energy by under 0.2 meV. Where the carrier leaves its orbital on the defect, the difference of the two curves is extended as a straight line. Levels have Kumagai and Oba's correction (Phys. Rev. B 89, 195205), and count from that method's own band edges. The ions beyond the cell are added, as a second vibration that a point charge displaces, to the relaxation energies, Huang–Rhys factors, light, barriers and cross-sections. Cross-sections follow Alkauskas, Yan and Van de Walle (Phys. Rev. B 90, 075202), on each method's anharmonic curves. All take HSE06's electron–phonon coupling with the bands within 26 meV of the edge, uncorrected for the cell's charge, and a point charge's Sommerfeld factor at HSE06's harmonic mean mass. That analysis is by our own code. There is no spin–orbit coupling, dispersion term, vibrational entropy or narrowing of the gap by vibrations.", "lab_check": {"result": "This kind missed most of the marks that were set before it was compared with measurements. Only its levels passed. The figures are HSE06's, mostly for Si, Ge and GaN, and no gate oxide or silicon nitride was checked.", "levels": "Passed in HSE06 and DD-r²SCAN, and missed in the other two. 55 of 57 were found, and missed by 0.13 eV on average (10% of the gap), and by up to 0.67. DD-r²SCAN's missed by 0.13, HISS's by 0.18 and r²SCAN's by 0.28. Differences within a host missed by 0.14 eV, which is 90% of their mean size, though those over 0.2 eV had the right sign in 93% of pairs. The only three in oxides (Ga₂O₃ and ZnO) were all about 0.4 eV too shallow (34 to 71% of their depth). HSE06's gaps of GaN and AlN are 8% too narrow, and the other hybrids' 5 to 16% too wide. Oxides' gaps may be further off.", "relaxation_energies": "Missed. 20 were too large by 0.17 eV on average (53% of the measured mean), as an offset and not a factor, and the other hybrids' were larger still. In GaN about 0.07 eV of that comes from how the measured ones are defined. Changes within a host were good to 28%, and those over 0.1 eV had the right sign in 96% of pairs. Ten phonon energies were 37% too low, largely as they leave out the ions beyond the cell.", "light": "Missed. All 16 energies were too low, by 0.45 eV on average (17%; DD-r²SCAN's missed by 12% and HISS's by 11%) and by up to 1.3 in ZnO, though changes over 0.2 eV within a host all had the right sign. Ten widths in GaN were within 11% on average, but their order was unreliable.", "cross_sections": "Missed badly. 30 of 44 got a value. The 16 that release under three times their relaxation energy were off by a median factor of 10, and by up to 10⁵. The other 14 were off by a median factor of about 6,000, and by up to 10¹⁰ or more, nearly all too low, as were all 7 at attractive centres.", "barriers": "Missed. The cross-sections' own had a value for only 11, which missed by 0.02 eV on average, or as much as their size. Of the 16 classical barriers on the curves, 8 were under 0.1 eV, and the rest were 0.12 to 2.3 eV. So a high barrier or a small cross-section here doesn't show that the real capture is slow."}, "known_error": "A random sample, of 69 levels of 25 defects, was repeated in HSE06 in a cell about twice as large, at one k-point. In gaps over 2 eV the levels moved by 0.3% of the gap on average, the relaxation energies by 1.5% of their mean and the barriers by 5% of theirs. In narrower gaps those were 1.3%, 7% and 27%, the last mostly in a few cases. Cross-sections typically moved under twofold, but at worst by over 10⁵ (in Ge). By the later, fuller set of those repeats, about one in nine distances between the minima, and one in seven Huang–Rhys factors, moved by 10% or more. Searching 26 crossings in all coordinates changed their barriers by about 20% of their mean, and lowered 5 by over 0.1 eV. In a small cell, VASP's HSE06 repeated 172 sums of the two relaxation energies to 0.3% of their mean in the wider gaps, and to 0.5% in the narrower. In one more it ended in another electronic state, and was 55% higher. A barrier that rests on an extended curve is rough. Searching 61 defects again, with three times the random moves, found a lower state at 7 of their 183 stable charges (4%).", "definitions": "Q is the mass-weighted distance along the straight line from the higher charge's minimum (x = 0) to the lower's (x = 1). A charge's relaxation energy is its energy at the other's structure above its own minimum. Its phonon energy is from the cell's curvature along Q about that minimum, and its Huang–Rhys factor counts the phonons in its relaxation. A barrier on the curves is the least classical energy at which the two states meet, with the carrier at its band's edge. Tunnelling or a crossing off the line can make a real activation energy far lower, and a repulsive centre's field adds to it. Marcus's is (released − λ)²/4λ, for the mean relaxation energy λ, where the two are within twofold. A capture is inverted if it releases more than the final charge's relaxation energy. Light's energies are vertical ones, between the level and that band's edge. They're given where they lie in the gap and both charges keep the carrier on the defect, and don't show that it glows. A width is at half height, for a Gaussian. It takes one vibration along the line for all those in the cell, and so is narrower than they would give wherever soft and stiff ones both take part. A cross-section is for direct capture by many phonons alone, into one final structure, and is the coefficient over √(3kT/m), with the density-of-states mass. It leaves out capture through excited or hydrogen-like states, other vibrations, Auger capture and light, so a real one can be far larger. The carrier is taken to be in its band, though many oxides trap holes by themselves. A host's atom between the sites, with an empty site beside it, has sometimes just swung aside by about 1 Å, with its bonds whole. A small v is a vacancy.", "notes_with_values_in_HSE06_unless_they_name_another_method": ["In this host HSE06 traps a hole with no defect, about 0.11 eV from its band's edge. So a defect binds one only by as much as its level is deeper than that.", "Some of these results are doubtful; see the notes after them."], "band_gap_eV": {"HSE06": 5.72, "DD-r²SCAN": 6.58, "HISS": 6.58, "r²SCAN": 4.59}, "level_above_valence_band_eV": {"HSE06": 3.02, "DD-r²SCAN": 3.34, "HISS": 3.64, "r²SCAN": 2.03}, "distance_between_the_minima_u½Å": {"HSE06": 7.45, "DD-r²SCAN": 7.46, "HISS": 7.37, "r²SCAN": 7.74}, "longest_move_of_an_atom_Å": {"HSE06": 1.12, "DD-r²SCAN": 1.14, "HISS": 1.15, "r²SCAN": 1.14}, "part_of_each_relaxation_energy_from_ions_beyond_the_cell_eV": 0.28, "states": [{"charge": -2, "net_spin_μB": 0, "structure_in_HSE06": "One O lies between the sites, with 3 Hf at 2.08 to 2.22 Å and 6 O at 2.33 to 2.56 Å. One O lies between the sites, with 4 Hf at 2.09 to 2.60 Å and 6 O at 2.33 to 2.68 Å. One O lies 0.80 Å from a 3-fold site of O, with 1 O at 1.45 Å and 3 Hf at 2.19 to 2.36 Å. A 3-fold site of O is empty, 1.36 Å from the O, 1.02 Å from the O and 3.58 Å from the O.", "relaxation_energy_eV": {"HSE06": 2.79, "DD-r²SCAN": 2.94, "HISS": 3.38, "r²SCAN": 1.96}, "phonon_energy_meV": {"HSE06": 29, "DD-r²SCAN": 30, "HISS": 32, "r²SCAN": 28}, "Huang_Rhys_factor": {"HSE06": 89.0, "DD-r²SCAN": 91.0, "HISS": 100.0, "r²SCAN": 63.0}}, {"charge": -3, "net_spin_μB": 1, "structure_in_HSE06": "One O lies between the sites, with 5 O at 2.04 to 2.63 Å and 3 Hf at 2.12 to 2.32 Å. One O lies between the sites, with 3 Hf at 2.05 to 2.30 Å and 6 O at 2.35 to 2.59 Å. One O lies between the sites, with 4 Hf at 2.11 to 2.37 Å and 6 O at 2.35 to 2.72 Å. A 3-fold site of O is empty, 5.49 Å from the O, 1.27 Å from the O and 1.12 Å from the O.", "relaxation_is_a_rough_one_from_an_extended_curve_in": "HSE06, DD-r²SCAN, HISS and r²SCAN", "relaxation_energy_eV": {"HSE06": 4.08, "DD-r²SCAN": 4.03, "HISS": 4.61, "r²SCAN": 3.68}, "phonon_energy_meV": {"HSE06": 27, "DD-r²SCAN": 27, "HISS": 28, "r²SCAN": 26}, "Huang_Rhys_factor": {"HSE06": 140.0, "DD-r²SCAN": 140.0, "HISS": 160.0, "r²SCAN": 140.0}}], "electron_capture": {"reaction": "O_i–O_i(-2) + e⁻ → O_i–O_i(-3)", "centre": "repulsive", "energy_released_eV": {"HSE06": 2.7, "DD-r²SCAN": 3.24, "HISS": 2.94, "r²SCAN": 2.56}, "barrier_rests_on_an_extended_curve_in": "r²SCAN", "barrier_on_the_curves_eV": {"DD-r²SCAN": 0.09}, "Marcus's_barrier_eV": {"HSE06": 0.04, "DD-r²SCAN": 0.0, "HISS": 0.07, "r²SCAN": 0.01}, "absorbed_light_that_frees_the_carrier_eV": {"HSE06": 5.49, "DD-r²SCAN": 6.17, "HISS": 6.32, "r²SCAN": 4.52}, "no_cross_section": "No usable electron–phonon coupling was obtained."}, "hole_capture": {"reaction": "O_i–O_i(-3) + h⁺ → O_i–O_i(-2)", "centre": "attractive", "energy_released_eV": {"HSE06": 3.02, "DD-r²SCAN": 3.34, "HISS": 3.64, "r²SCAN": 2.03}, "barrier_on_the_curves_eV": {"HSE06": 0.02, "DD-r²SCAN": 0.07, "HISS": 0.02, "r²SCAN": 0.0}, "Marcus's_barrier_eV": {"HSE06": 0.01, "DD-r²SCAN": 0.0, "HISS": 0.01, "r²SCAN": 0.06}, "emitted_light_eV": {"HSE06": 0.23, "DD-r²SCAN": 0.41, "HISS": 0.25, "r²SCAN": 0.07}, "no_cross_section": "No usable electron–phonon coupling was obtained."}, "agreement_between_methods": {"the_level_lies": {"in the gap's upper half": "HSE06, DD-r²SCAN and HISS", "in the gap's lower half": "r²SCAN"}, "the_lower_barrier_on_the_curves_is": {"the hole's": "HSE06, HISS and r²SCAN", "neither, within 0.05 eV or both too high": "DD-r²SCAN"}, "the_electron's_capture_is": {"not inverted": "HSE06, DD-r²SCAN, HISS and r²SCAN"}, "the_hole's_capture_is": {"inverted": "HSE06, DD-r²SCAN, HISS and r²SCAN"}, "range_of_λ_among_the_hybrids_as_percent_of_its_mean": 15}, "atoms_in_HSE06": {"orbital_that_takes_the_carrier": "By Löwdin's projections at x = 0.5 and one k-point, which can make like atoms differ, it has 45% on O4 (mostly p) and 42% on O2 (mostly p), and 1% on the half of the atoms that is furthest from the defect.", "bonds_and_near_distances_that_change_most_Å_from_-2_to_-3": ["Hf4–O4 2.216 → 3.221", "O4–Hf9 3.140 → 2.316", "O4–O2 1.448 → 2.044", "Hf8–O2 2.914 → 3.206", "Hf6–O2 2.359 → 2.115", "Hf7–O1 2.598 → 2.373"], "columns": "atom | place at x = 0, in Å from the defect's middle | move to x = 1, in Å | moments at x = 0 and 1, in μB | Bader charges likewise", "nearest_atoms": ["O1 | 0.26 -0.96 -1.58 | 0.05 -0.07 -0.07 | 0.00 0.00 | -1.35 -1.37", "O2 | 0.49 0.91 2.37 | -0.26 0.28 0.00 | 0.00 0.34 | -0.73 -1.16", "O3 | -0.64 0.28 0.18 | 0.04 -0.02 -0.08 | 0.00 0.01 | -1.33 -1.33", "O4 | -0.31 2.04 2.80 | 0.20 0.73 0.82 | 0.00 0.57 | -0.73 -0.97", "Hf1 | 1.25 0.65 -0.61 | 0.04 0.05 0.02 | 0.00 0.00 | 2.75 2.75", "Hf2 | -1.16 -1.69 -0.23 | 0.03 -0.01 -0.04 | 0.00 0.00 | 2.74 2.74", "Hf3 | -0.86 0.34 -2.94 | 0.01 0.02 0.01 | 0.00 0.00 | 2.75 2.74", "Hf4 | -1.61 0.35 2.17 | -0.01 -0.02 -0.02 | 0.00 0.00 | 2.76 2.75", "Hf5 | 0.75 0.82 4.56 | -0.08 0.09 -0.07 | 0.00 0.00 | 2.75 2.75", "Hf6 | 1.26 3.08 1.85 | -0.11 -0.03 0.09 | 0.00 0.00 | 2.75 2.75", "O5 | 0.42 -0.86 -3.94 | 0.02 0.10 -0.06 | 0.00 0.00 | -1.34 -1.34", "O6 | 2.30 1.98 3.60 | 0.09 -0.04 -0.02 | 0.00 0.00 | -1.41 -1.41", "O7 | 1.89 -0.80 3.38 | -0.05 0.05 -0.02 | 0.00 0.00 | -1.40 -1.41", "O8 | -0.69 -1.46 1.88 | 0.02 0.02 -0.05 | 0.00 0.01 | -1.34 -1.34", "Hf7 | 1.92 -2.07 -3.24 | -0.08 0.06 0.07 | 0.00 0.00 | 2.78 2.78", "Hf8 | 3.37 0.41 2.36 | -0.02 0.00 -0.01 | 0.00 0.00 | 2.77 2.77", "O9 | -0.46 2.28 5.35 | -0.20 -0.36 0.36 | 0.00 0.01 | -1.36 -1.34", "Hf9 | -2.13 3.42 4.95 | 0.17 -0.10 -0.05 | 0.00 0.01 | 2.76 2.77", "O10 | -0.93 4.88 4.20 | -0.06 0.13 0.06 | 0.00 0.04 | -1.37 -1.34"]}, "curves_in_HSE06": {"columns": "x | Q in u½Å | the cell's energy in eV above its own minimum, of O_i–O_i(-2) | of O_i–O_i(-3). Brackets mark a point that the curve leaves out, as one charge's electrons are changing their state there or before it, and a dash one that wasn't obtained.", "points": ["-0.55 | -4.12 | 2.647 | (5.726)", "-0.43 | -3.20 | 1.441 | (4.532)", "-0.30 | -2.24 | 0.637 | (3.741)", "-0.17 | -1.24 | 0.175 | (3.292)", "0.00 | 0.00 | 0.000 | (3.132)", "0.10 | 0.75 | 0.053 | (3.057)", "0.20 | 1.49 | 0.197 | 2.609", "0.30 | 2.24 | 0.414 | 2.087", "0.40 | 2.98 | 0.686 | 1.579", "0.50 | 3.73 | 0.997 | 1.120", "0.60 | 4.47 | 1.326 | 0.729", "0.70 | 5.22 | 1.652 | 0.417", "0.80 | 5.96 | 1.958 | 0.188", "0.90 | 6.71 | 2.241 | 0.048", "1.00 | 7.45 | 2.509 | 0.000", "1.17 | 8.73 | 2.996 | 0.145", "1.35 | 10.05 | (3.524) | 0.577", "1.56 | 11.66 | – | 1.309", "1.83 | 13.66 | – | 2.834"]}, "host_crystal": {"primitive_cell_Å": ["5.1136 0.0000 -0.0068", "0.0000 5.1816 0.0000", "-0.8647 0.0000 5.2237"], "supercell_matrix": [[-1, 2, -1], [1, 2, 1], [2, -1, -1]], "nearest_image_Å": 12.4, "means_over_directions_in_r²SCAN": {"optical_permittivity": 4.55, "static_permittivity": 17.6, "mean_longitudinal_optical_phonon_meV": 83}, "masses_of_one_band_and_valley_in_HSE06": {"electron": {"density_of_states": 1.6, "harmonic_mean": 1.3}, "hole": {"density_of_states": 3.1, "harmonic_mean": 2.7}}}, "notes_on_the_results": {"notes_with_values_in_HSE06_unless_they_name_another_method": ["This O_i–O_i(-2) lies 0.31 eV above the lowest that was found at that charge, and so is metastable. The level between the two charges' lowest states is at 3.33 eV from the valence band's edge.", "At the other charge's structure O_i–O_i(-2) has a lower electronic state than the one whose values are given: by 0.31 eV in HSE06 (net spin 0 μB), 0.47 eV in DD-r²SCAN (net spin 0 μB), 0.51 eV in HISS (net spin 2 μB) and 0.24 eV in r²SCAN (net spin 2 μB).", "O_i–O_i(-3) is never the lowest charge (a negative U), by at least 0.47 eV: -2 and -4 are equal at 2.86 eV from the valence band's edge.", "In the search for starts this pair at -3 lay above its separated parts at every Fermi level, so there it isn't bound, and would last only while they can't move.", "In HSE06, DD-r²SCAN, HISS and r²SCAN an atom moves by over 0.6 Å, so one straight vibration describes the change only roughly."]}, "run_times": ["HSE06 relaxation and search for lower electronic states in our DFT code, 4 runs (146 atoms): 31 to 55 s each on one H100.", "HSE06 in our DFT code: both charges' relaxations, the points of both curves, and the searches for lower electronic states (146 atoms): 341 s on one H100.", "HSE06 relaxation of the perfect supercell, and band edges in the primitive cell, in our DFT code (144 atoms): 19 s on one H200.", "DD-r²SCAN in our DFT code: both charges' relaxations, the points of both curves, and the searches for lower electronic states (146 atoms): 446 s on one H100.", "DD-r²SCAN relaxation of the perfect supercell, and band edges in the primitive cell, in our DFT code (144 atoms): 17 s on one H200.", "HISS in our DFT code: both charges' relaxations, the points of both curves, and the searches for lower electronic states (146 atoms): 525 s on one H100.", "HISS relaxation of the perfect supercell, and band edges in the primitive cell, in our DFT code (144 atoms): 49 s on one H200.", "r²SCAN in our DFT code: both charges' relaxations, the points of both curves, and the searches for lower electronic states (146 atoms): 2,015 s on 32 vCPUs (AMD EPYC 9755).", "r²SCAN relaxation of the perfect supercell, and band edges in the primitive cell, in our DFT code (144 atoms): 20 s on 32 vCPUs (AMD EPYC)."]}